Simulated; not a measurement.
{"formula": "C30H28Cl2N4O2Pt", "space_group": "P-1", "property": "effective masses", "method": {"name": "r²SCAN+rVV10 without spin–orbit coupling or phonons, as the bare bands' conductivity masses, averaged over each edge's carriers at 300 K", "program": "The DFT code and BoltzTraP2 26.3.1"}, "notes": ["A carrier's mass is the harmonic mean over directions.", "The distance to the next band is the least at one k-point, among the states within 0.1 eV of the edge.", "A density-of-states mass gives the effective density of states at 300 K, and can lie under the conductivity mass where a band isn't parabolic.", "Spin–orbit coupling on its heavy atoms can change the masses markedly.", "Values are capped at 50 mₑ. A heavier mass is only rough, and the interpolation's noise can make it far too light.", "Coordinates of k are in the reciprocal axes of the conventional cell.", "The remaining notes are on the crystal's structure and ground state.", "In a crystal of molecules, the gap in r²SCAN+rVV10 was typically 35 to 45% narrower than by G₀W₀ in our tests.", "With spin–orbit coupling a gap in r²SCAN+rVV10 is usually too narrow, so it needn't be nearer the real one than the gap without."], "structure": {"cell": {"a": 8.742, "b": 8.989, "c": 10.055, "alpha": 64.59, "beta": 72.79, "gamma": 68.93}, "sites": [["N", "2i", 0.1693, 0.0075, 0.8151], ["N", "2i", 0.357, 0.1361, 0.6197], ["H", "2i", 0.0076, 0.8012, 0.6984], ["H", "2i", 0.0734, 0.7089, 0.9706], ["H", "2i", 0.114, 0.5967, 0.2852], ["H", "2i", 0.1307, 0.3925, 0.076], ["H", "2i", 0.1694, 0.2646, 0.7504], ["H", "2i", 0.2056, 0.0974, 0.4575], ["H", "2i", 0.2751, 0.5904, 0.6519], ["H", "2i", 0.3272, 0.4891, 0.445], ["H", "2i", 0.3746, 0.6538, 0.1711], ["H", "2i", 0.406, 0.2136, 1.0037], ["H", "2i", 0.3996, 0.8946, 0.3664], ["H", "2i", 0.4305, 0.3357, 0.2792], ["H", "2i", 0.4507, 0.285, 0.6674], ["H", "2i", 0.462, 0.0781, 0.8091], ["Pt", "1a", 0, 0, 0], ["C", "2i", 0.032, 0.7548, 0.6087], ["C", "2i", 0.058, 0.2421, 0.5975], ["C", "2i", 0.0879, 0.1862, 0.4802], ["C", "2i", 0.0922, 0.6422, 0.3752], ["C", "2i", 0.1819, 0.6379, 0.5817], ["C", "2i", 0.185, 0.1748, 0.6978], ["C", "2i", 0.1944, 0.6291, 0.9405], ["C", "2i", 0.2115, 0.5819, 0.465], ["C", "2i", 0.2264, 0.4525, 0.9986], ["C", "2i", 0.2875, 0.8907, 0.775], ["C", "2i", 0.3184, 0.7058, 0.8404], ["C", "2i", 0.3817, 0.3516, 0.958], ["C", "2i", 0.4747, 0.1497, 0.6882], ["C", "2i", 0.4743, 0.6038, 0.7988], ["C", "2i", 0.5052, 0.4273, 0.8583], ["O", "2i", 0.3944, 0.9518, 0.6517], ["Cl", "2i", 0.1982, 0.009, 0.1042]], "relaxed_in": "r²SCAN+rVV10", "starting_structure": "a measured one from the Crystallography Open Database"}, "values": {"electron_mass_mₑ": 8.9, "electron_masses_by_direction_mₑ": {"at 4° from [1−10]": 3.4, "at 9° from the normal to the ab plane": 28, "at 9° from [110]": "over 50"}, "electron_density_of_states_mass_mₑ": 11, "effective_density_of_conduction_states_at_300_K_per_cm3": 8.7e+20, "conduction_bottom_at": "near k = (−0.12, 0.27, 0.02)", "distance_to_the_next_conduction_band_eV": 0.09, "hole_mass_mₑ": "over 50", "hole_masses_by_direction_mₑ": {"at 12° from the normal to the ab plane": "over 50", "at 7° from b": "over 50", "normal to the bc plane": "over 50"}, "hole_density_of_states_mass_mₑ": 16, "effective_density_of_valence_states_at_300_K_per_cm3": 1.7e+21, "valence_top_at": "zone-boundary point k = (0, 0, 0.5)", "distance_to_the_next_valence_band_eV": 0.11}, "ground_state": {"method": "r²SCAN+rVV10", "program": "dft", "energy_above_hull_meV_per_atom": 260, "magnetic_order": "none"}, "notes_on_the_results": {"notes": ["Electrons, whose edge lies at a point near k = (−0.12, 0.27, 0.02): 3.42 mₑ at 4° from [1−10], 28.0 at 9° from the normal to the ab plane and 100 at 9° from [110], with a harmonic mean of 8.88. Their density-of-states mass, with all bands and valleys, is 10.6 mₑ. At the edge's own wavevector, the next band lies 0.30 eV higher. Among the states within 0.1 eV of the edge, that vertical distance falls to about 0.09 eV.", "Holes, whose edge lies at the zone-boundary point k = (0, 0, 0.5): 92 mₑ at 12° from the normal to the ab plane, 110 at 7° from b and over 3100 normal to the bc plane, with a harmonic mean of 150. Their density-of-states mass, with all bands and valleys, is 16.5 mₑ. At the edge's own wavevector, the next band lies 0.13 eV lower. Among the states within 0.1 eV of the edge, that vertical distance falls to about 0.11 eV."], "on_the_method": {"known_error": "We have no test on crystals of molecules or on bands as narrow as its electrons' and holes', whose masses depend strongly on the functional, and whose real carriers often hop as small polarons."}}, "run_times": {"this_property": ["r²SCAN+rVV10 single point with band energies, 5 runs (67 atoms, 18 k-points): from 14 s (bands at 1 k-point) to 71 s (bands at 320 k-points) on 16 vCPUs (Intel Xeon), summing to 3.6 min.", "BoltzTraP2, band interpolation and Boltzmann transport (67 atoms, 4 bands, 287 irreducible k-points): 3 s on 4 vCPUs (AMD EPYC).", "Together these used 57 vCPU-minutes."]}}